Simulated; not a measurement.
{"formula": "Pd2Au2Sn", "space_group": "Imma", "property": "Mössbauer parameters", "of": {"nucleus": "119Sn"}, "method": {"name": "r²SCAN", "program": "dft", "known_error": "In our tests its isomer shifts missed 27 measured ones by 0.12 mm/s on average, and its splittings were typically a quarter off, and too large for tin(II)."}, "notes": ["The parameters are for atoms at rest. Velocities are for the γ ray of 23.87 keV. The splitting has the sign of eQVzz, for the excited level's tabulated quadrupole moment Q of −132 mb (Stone, IAEA, INDC(NDS)-0833, 2021).", "The isomer shift is against CaSnO₃ or SnO₂, from the density at the nucleus by a straight line that is fitted to the measured shifts of 27 sites. How well it ranks similar crystals hasn't been tested.", "Spin–orbit coupling is left out, which can move the gradients at and beside Au and Sn. In our tests it moved some heavy elements' by next to nothing, and Bi's in Bi₂Se₃ by over half."], "structure": {"cell": {"a": 4.572, "b": 5.783, "c": 13.331}, "sites": [["Pd", "8h", 0, 0.0021, 0.1856], ["Au", "4e", 0, 0.25, -0.0003], ["Au", "4e", 0, 0.25, 0.6255], ["Sn", "4e", 0, 0.25, 0.3692]], "relaxed_in": "r²SCAN", "starting_structure": "a calculated one from the Alexandria database"}, "values": {"sites": {"Sn": {"isomer_shift_mm_per_s": 1.8, "quadrupole_splitting_mm_per_s": 0.72, "Vzz_1e21_V_per_m2": -8.25, "asymmetry": 0.56, "Vzz_axis": "along a"}}}, "ground_state": {"method": "r²SCAN", "program": "dft", "energy_above_hull_meV_per_atom": 66, "magnetic_order": "none"}, "notes_on_the_results": {"notes": ["By Löwdin's projections, Sn's valence shell holds 1.51 s and 2.70 p electrons, of which the p orbital along the axis of Vzz holds 0.94 electrons, and the two across it 0.88 each on average. These counts move charge from anions to cations, so they compare only between sites with like neighbours, and to about 0.03 electron. In our tests an imbalance of under 0.2 electron followed the gradient poorly. In a few test crystals an s electron was worth about +3.6 mm/s of shift, and a p electron −0.4."]}, "run_times": {"this_property": ["r²SCAN single point with electric field gradients, 2 runs (10 atoms): 16 s (1,125 k-points) and 26 s (2,592 k-points) on 16 vCPUs (AMD EPYC).", "r²SCAN single point (10 atoms, 540 k-points): 65 s on 4 vCPUs (Intel Xeon).", "Together these used 16 vCPU-minutes."]}}